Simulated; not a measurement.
{"formula": "SrCaBiI", "space_group": "R-3m", "property": "effective masses", "method": {"name": "r²SCAN+rVV10 without spin–orbit coupling or phonons, as the bare bands' conductivity masses, averaged over each edge's carriers at 300 K", "program": "The DFT code and BoltzTraP2 26.3.1"}, "notes": ["A carrier's mass is the harmonic mean over directions.", "The distance to the next band is the least at one k-point, among the states within 0.1 eV of the edge.", "Spin–orbit coupling on its heavy atoms can change the masses markedly.", "Spin–orbit coupling splits a degenerate valence top, and can make the holes' density-of-states mass lighter.", "Coordinates of k are in the reciprocal axes of the conventional cell.", "The remaining notes are on the crystal's structure and ground state.", "Without spin–orbit coupling, the gap in r²SCAN+rVV10 of a compound of Pb, Bi or Po can be far wider than the real one, as it is in PbTe and Bi₂Te₃.", "With spin–orbit coupling a gap in r²SCAN+rVV10 is usually too narrow, so it needn't be nearer the real one than the gap without."], "caution": "Some of these results are doubtful; see the notes after them.", "structure": {"cell": {"a": 5.126, "c": 42.659}, "sites": [["Sr", "6c", 0, 0, 0.0965], ["Ca", "6c", 0, 0, 0.306], ["Bi", "6c", 0, 0, 0.3837], ["I", "6c", 0, 0, 0.2013]], "relaxed_in": "r²SCAN+rVV10", "starting_structure": "a calculated one from the Alexandria database"}, "values": {"electron_mass_mₑ": 1.1, "electron_masses_by_direction_mₑ": {"in the ab plane": 0.99, "along c": 1.2}, "electron_density_of_states_mass_mₑ": 2.0, "effective_density_of_conduction_states_at_300_K_per_cm3": 7.2e+19, "conduction_bottom_at": "zone-boundary point k = (0, 0.5, 1)", "distance_to_the_next_conduction_band_eV": 0.47, "hole_mass_mₑ": 3.6, "hole_masses_by_direction_mₑ": {"in the ab plane": 2.6, "along c": 22}, "hole_density_of_states_mass_mₑ": 5.0, "effective_density_of_valence_states_at_300_K_per_cm3": 2.8e+20, "valence_top_at": "zone-boundary point k = (0, 0, 1.5)", "distance_to_the_next_valence_band_eV": 0.0}, "ground_state": {"method": "r²SCAN+rVV10", "program": "dft", "energy_above_hull_meV_per_atom": 48, "magnetic_order": "none"}, "notes_on_the_results": {"notes": ["Two bands meet at the valence top, to within 5 meV."], "on_the_method": {"known_error": "We have no test on bands as narrow as its holes', whose masses depend strongly on the functional, and whose real carriers often hop as small polarons."}}, "run_times": {"this_property": ["r²SCAN+rVV10 single point with band energies (8 atoms, 49 k-points, bands at 21 k-points): 20 s on 4 vCPUs (Intel Xeon).", "r²SCAN+rVV10 single point with band energies, 5 runs (8 atoms, 49 k-points): from 16 s (bands at 249 k-points) to 25 s (bands at 159 k-points) on 16 vCPUs (Intel Xeon), summing to 96 s.", "BoltzTraP2, band interpolation and Boltzmann transport (8 atoms, 6 bands, 498 irreducible k-points): 10 s on 4 vCPUs (AMD EPYC).", "Together these used 28 vCPU-minutes."]}}